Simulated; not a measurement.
{"formula": "K3Ce3TiSe8", "space_group": "R-3m", "property": "Bader charges", "method": {"name": "r²SCAN+rVV10, with Bader's analysis of the density", "program": "our DFT code", "known_error": "In our tests on over 100 crystals, our DFT code's and VASP's mean charges of an element differed by 0.01 e in the median, and by about 0.3 e at most, in perchlorates, where our DFT code's match a calculation with all the electrons."}, "notes": ["Sites are numbered by element in the order of the structure's list, and are given only where an element's atoms differ by 0.05 e or more.", "A Bader charge is not an oxidation state: in a salt it's usually smaller, and in an alloy it also counts how the atoms share the space.", "Our own script averages the atoms' charges, and gives any maximum of the density on a bond between two like atoms of a non-metal or metalloid to those atoms.", "Electrons between the atoms, as in an electride, count as an atom's unless the density has a maximum there.", "The remaining notes are on the crystal's structure and ground state.", "r²SCAN leaves the 4f electron of trivalent Ce at the Fermi level, which can make an insulator a metal. A partly filled 4f shell has several states in r²SCAN, and a calculation can end in one that is up to 0.1 eV per atom above the lowest.", "r²SCAN+rVV10 can give a metal moments that are too large, or that the real one lacks, and can choose the wrong order."], "caution": "The crystal's structure or ground state is in some doubt; see the notes after the results.", "structure": {"cell": {"a": 8.423, "c": 23.005}, "sites": [["K", "9d", 0.5, 0, 0.5], ["Ce", "9e", 0.5, 0, 0], ["Ti", "3a", 0, 0, 0], ["Se", "6c", 0, 0, 0.2609], ["Se", "18h", 0.1488, 0.8512, 0.065]], "relaxed_in": "r²SCAN+rVV10", "starting_structure": "a calculated one from the Alexandria database"}, "values": {"mean_charges_e": {"K": 0.81, "Ce": 1.8, "Ti": 1.8, "Se": -1.2}, "charges_of_unlike_sites_e": {"Se1": -1.28, "Se2": -1.17}, "mean_basin_volumes_Å3": {"K": 22.0, "Ce": 21.5, "Ti": 10.3, "Se": 38.9}}, "ground_state": {"method": "r²SCAN+rVV10", "program": "our DFT code", "energy_above_hull_meV_per_atom": 65, "magnetic_order": "ferromagnetic", "kind_of_order_is_decided_in_this_method": false}, "notes_on_the_results": {"notes": ["The basins leave out 4% of the cell, where the density is under 0.001 electrons per bohr³.", "The remaining notes are on the crystal's structure and ground state.", "The magnetic order is undecided, since the lowest states are too close to rank with confidence."]}, "run_times": {"this_property": ["Our DFT code, r²SCAN+rVV10 single point with Bader charges (15 atoms, 6×6×6 k-mesh, spin-polarised): 3.9 min on 16 vCPUs (Intel Xeon)."]}}